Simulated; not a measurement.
{"formula": "TaS3", "space_group": "P2_1/m", "property": "spin–orbit splittings at the band edges", "method": {"name": "r²SCAN with spin–orbit coupling", "program": "dft", "known_error": "In our tests on 11 semiconductors with no atom heavier than tellurium, r²SCAN's split-off energies were typically 5% under the measured ones (in Carrier and Wei, arXiv:cond-mat/0403409), while its gaps are usually too narrow, and its spin splittings have had only one test against measurement (Sakano et al., arXiv:1205.3005)."}, "notes": ["The bands, and so the gap, were made self-consistent with spin–orbit coupling, with no atom moved.", "The crystal has an inversion, which with time reversal keeps every level twofold, so no band's spins are split.", "Coordinates of k are in the reciprocal axes of the conventional cell.", "The remaining notes are on the crystal's structure and ground state.", "A crystal with this formula and space group has been made, but this one began from another, predicted structure, and needn't have the same arrangement of atoms."], "caution": "The crystal's structure or ground state is in some doubt; see the notes after the results.", "structure": {"cell": {"a": 9.404, "b": 3.386, "c": 9.869, "beta": 107.43}, "sites": [["Ta", "2e", 0.0529, 0.25, 0.3294], ["Ta", "2e", 0.37, 0.25, 0.8078], ["S", "2e", 0.1157, 0.25, 0.6028], ["S", "2e", 0.4307, 0.25, 0.0896], ["S", "2e", 0.5901, 0.25, 0.3679], ["S", "2e", 0.7387, 0.25, 0.6007], ["S", "2e", 0.7983, 0.25, 0.1297], ["S", "2e", 0.9188, 0.25, 0.8396]], "relaxed_in": "r²SCAN+rVV10", "starting_structure": "a guess, made by putting other elements into another crystal's structure, and relaxing or resizing it with learned potentials"}, "values": {"r²SCAN_gap_without_the_coupling_eV": 0.15, "r²SCAN_gap_with_the_coupling_eV": 0.16, "valence_top_at": "near k = (0.35, 0.16, −0.14)", "conduction_bottom_at": "zone-boundary point k = (0.5, 0, 0)", "valence_spin_splitting_meV": 0, "valence_spin_splitting_coefficient_α_eV_Å": 0, "conduction_spin_splitting_meV": 0, "conduction_spin_splitting_coefficient_α_eV_Å": 0}, "measured": ["Measured on TaS3 (orthorhombic, C2221): band gap 0.14 eV (Peierls (CDW) gap 2Δ, below the Peierls transition, resistivity).", "Measured on TaS3 (orthorhombic, C2221): band gap 0.14 eV (Peierls gap 2Δ of the charge-density-wave state).", "Measured on TaS3 (orthorhombic, C2221): band gap 0.11 eV (charge-density-wave (Peierls) gap 2Δ, below the Peierls transition, magnetic susceptibility vs temperature)."], "ground_state": {"method": "r²SCAN+rVV10", "program": "dft", "energy_above_hull_meV_per_atom": 8, "magnetic_order": "none"}, "notes_on_the_results": {"notes": ["Without the coupling, neither edge is a threefold level that lies clear of the other bands, so no split-off energy is given.", "The remaining notes are on the crystal's structure and ground state.", "The crystal lies 8 meV per atom above another structure of this formula, a measured one (COD 4514335) in space group P2_1/m too but with its atoms arranged differently.", "In r²SCAN+rVV10, a gap as narrow as this crystal's is often half the real one, or less."]}, "run_times": {"this_property": ["r²SCAN single point (16 atoms, 36 k-points): 9 s on 4 vCPUs (AMD EPYC).", "r²SCAN single point (16 atoms, 140 k-points): 8 s on 16 vCPUs (AMD EPYC).", "r²SCAN single point with band energies, 3 runs (16 atoms, 84 k-points): from 7 s (bands at 17 k-points) to 15 s (bands at 150 k-points) on 16 vCPUs (AMD EPYC), summing to 30 s.", "r²SCAN+SOC single point with band energies (16 atoms, 48 k-points, with a search for the band edges over many further k-points): 18 s on 16 vCPUs (AMD EPYC).", "Together these used 16 vCPU-minutes."]}}